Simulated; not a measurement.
{"formula": "AuSn2SeS3", "space_group": "R-3m", "property": "orbital make-up of the electronic states", "method": {"name": "r²SCAN+rVV10, with Löwdin's projections of the states", "program": "our DFT code", "known_error": "In our tests on 61 crystals, our DFT code and VASP agreed within 0.05 eV on a centre and 1 point on a share nine times in ten, but another choice of orbitals often changes a share by 10 to 60% of itself, and typically moves a centre by 0.1 eV, or by 0.3 for an early metal's d and 0.7 for a metal's p."}, "notes": ["Our DFT code projects the states on free atoms' orbitals, made orthogonal by Löwdin's method, and our own script averages over energy, so counts and shares are approximate.", "A shell's centre is the mean energy of the middle 80% of its filled states, over all its element's atoms, and its marks are the means around their 10% and 90% points. Its count includes its share of the bonds, so a formally empty shell has one too.", "The shares of the highest filled and the lowest empty state are means over any states that are degenerate with them. Those within 0.3 eV can differ, since a flatter band nearby can outweigh that state.", "The rest of the states lies in shells that aren't named, such as most elements' outer s, or in no orbital, as between the atoms. Most metals' empty p shells aren't projected on, so their neighbours' counts and shares take in part of that weight.", "These states are calculated without spin–orbit coupling, which would split Au 5d, Se 4p and Sn 5p."], "caution": "The crystal's structure or ground state is in some doubt; see the notes after the results.", "values": {"filled_shells": {"Au 5d": {"electrons_per_atom": 9.6, "centre_eV": -3.64, "lower_mark_eV": -5.5, "upper_mark_eV": -1.4}, "Sn 5s": {"electrons_per_atom": 1.4, "centre_eV": -7.34, "lower_mark_eV": -12.7, "upper_mark_eV": -1.8}, "Sn 5p": {"electrons_per_atom": 1.9, "centre_eV": null, "lower_mark_eV": null, "upper_mark_eV": -2.3}, "Se 4p": {"electrons_per_atom": 4.5, "centre_eV": -2.69, "lower_mark_eV": -5.6, "upper_mark_eV": -1.3}, "S 3p": {"electrons_per_atom": 4.6, "centre_eV": -3.6, "lower_mark_eV": -6.8, "upper_mark_eV": -1.0}}, "shares_within_0.3_eV_of_the_valence_band_top_percent": {"S 3p": 58, "Sn 5s": 25, "Au 5d": 9, "Se 4p": 3, "Sn 5p": 1, "the rest": 4}, "shares_within_0.3_eV_of_the_conduction_band_bottom_percent": {"Sn 5s": 36, "S 3p": 22, "Se 4p": 22, "Au 5d": 1, "Sn 5p": 1, "the rest": 18}, "shares_of_the_highest_filled_state_percent": {"S 3p": 59, "Sn 5s": 27, "Au 5d": 9, "Se 4p": 2, "the rest": 3}, "shares_of_the_lowest_empty_state_percent": {"Sn 5s": 39, "Se 4p": 22, "S 3p": 20, "the rest": 20}}, "structure": {"cell": {"a": 7.669, "c": 20.744}, "sites": [["Au", "6c", 0, 0, 0.4275], ["Sn", "3a", 0, 0, 0], ["Sn", "9d", 0.5, 0, 0.5], ["Se", "6c", 0, 0, 0.2448], ["S", "18h", 0.1551, 0.8449, 0.0966]], "relaxed_in": "r²SCAN+rVV10", "starting_structure": "a calculated one from the Alexandria database"}, "ground_state": {"method": "r²SCAN+rVV10", "program": "our DFT code", "energy_above_hull_meV_per_atom": 98, "magnetic_order": "none"}, "notes_on_the_results": {"notes": ["Part of Sn 5p lies far down, among the s bands, which pull its lower mark down to −13.8 eV, and can pull its centre too, which comes out at −6.05 eV, so neither is given as a value.", "Energies are from the valence-band top, and states are counted down to −12 eV, or −17 for Sn 5s, Sn 5p, Se 4p and S 3p. A shell may have gaps between its marks, so its centre is a mean and needn't be a level. Weight in a distant band can pull a mark far out, and the centre too.", "The remaining notes are on the crystal's structure and ground state.", "In r²SCAN+rVV10, a gap as narrow as this crystal's is often half the real one, or less."]}, "run_times": {"this_property": ["Our DFT code, r²SCAN+rVV10 single point with density of states (14 atoms, 6×6×6 k-mesh, 9×9×9 k-mesh for the density of states): 30 s on 16 vCPUs (AMD EPYC)."]}}